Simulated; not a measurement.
{"formula": "Hf2Ni3Rh3", "space_group": "Pmmm", "property": "orbital make-up of the electronic states", "method": {"name": "r²SCAN, with Löwdin's projections of the states", "program": "our DFT code", "known_error": "In our tests on 61 crystals, our DFT code and VASP agreed within 0.05 eV on a centre and 1 point on a share nine times in ten, but another choice of orbitals often changes a share by 10 to 60% of itself, and typically moves a centre by 0.1 eV, or by 0.3 for an early metal's d and 0.7 for a metal's p."}, "notes": ["Our DFT code projects the states on free atoms' orbitals, made orthogonal by Löwdin's method, and our own script averages over energy, so counts and shares are approximate.", "A shell's centre is the mean energy of the middle 80% of its filled states, over all its element's atoms, and its marks are the means around their 10% and 90% points. Its count includes its share of the bonds, so a formally empty shell has one too.", "Energies are from the Fermi level, and states are counted down to −12 eV, or −17 for Hf 5d. A shell may have gaps between its marks, so its centre is a mean and needn't be a level. Weight in a distant band can pull a mark far out, and the centre too.", "Densities of states are of both spins, and are converged to about 5%, except beside narrow peaks and in dips. Those at the Fermi level are averaged over about 0.1 eV, so beside a steep edge they take in its tail.", "The rest of the states lies in shells that aren't named, such as most elements' outer s, or in no orbital, as between the atoms. Most metals' empty p shells aren't projected on, so their neighbours' counts and shares take in part of that weight.", "These states are calculated without spin–orbit coupling, which would split Hf 5d.", "The remaining notes are on the crystal's structure and ground state.", "r²SCAN can give a metal moments that are too large, or that the real one lacks, and can choose the wrong order."], "values": {"filled_shells": {"Hf 5d": {"electrons_per_atom": 3.0, "centre_eV": -3.01, "lower_mark_eV": -5.0, "upper_mark_eV": -0.8}, "Ni 3d": {"electrons_per_atom": 8.8, "centre_eV": -1.87, "lower_mark_eV": -3.6, "upper_mark_eV": -0.7}, "Rh 4d": {"electrons_per_atom": 8.3, "centre_eV": -2.73, "lower_mark_eV": -4.6, "upper_mark_eV": -0.8}}, "states_at_the_fermi_level_per_eV_per_atom": 0.42, "mean_states_per_eV_per_atom_in_ranges_from_the_fermi_level": {"−1.5 to 0 eV": 1.54, "−0.3 to 0 eV": 0.64, "0 to 0.3 eV": 0.4, "0 to 1.5 eV": 0.29}, "shares_at_the_fermi_level_percent": {"Rh 4d": 36, "Ni 3d": 35, "Hf 5d": 12, "the rest": 17}, "states_at_the_fermi_level_per_eV_per_atom_of_its_element": {"Hf 5d": 0.21, "Ni 3d": 0.39, "Rh 4d": 0.4}}, "structure": {"cell": {"a": 3.839, "b": 3.883, "c": 7.484}, "sites": [["Hf", "2q", 0, 0, 0.2489], ["Ni", "1e", 0, 0.5, 0], ["Ni", "2t", 0.5, 0.5, 0.2446], ["Rh", "1b", 0.5, 0, 0], ["Rh", "1d", 0.5, 0, 0.5], ["Rh", "1g", 0, 0.5, 0.5]], "relaxed_in": "r²SCAN", "starting_structure": "a calculated one, made by putting other elements into a structure from the Materials Project or the Crystallography Open Database and relaxing it with the learned potential PET-OMat"}, "ground_state": {"method": "r²SCAN", "program": "our DFT code", "energy_above_hull_meV_per_atom": 0, "magnetic_order": "ferromagnetic"}, "notes_on_the_results": {"notes": ["Within 1.5 eV of the Fermi level the density of states, per eV and atom and averaged over about 0.1 eV, is highest (2.55) at the lower end of that range. Within 1.5 eV of the Fermi level it is lowest (0.070) at +1.05 eV."]}, "run_times": {"this_property": ["Our DFT code, r²SCAN single point with density of states (8 atoms, 405 k-points, 2,601-point k-mesh for the density of states, spin-polarised): 74 s on 16 vCPUs (AMD EPYC)."]}}